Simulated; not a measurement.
{"formula": "Mg8Ir2Bi3", "space_group": "Cmmm", "property": "electric field gradients and quadrupole couplings", "method": {"name": "r²SCAN", "program": "dft", "known_error": "These runs use's own PAW data, which differ from the ground state's."}, "notes": ["Spin–orbit coupling is left out, which can move the gradients at and beside Ir and Bi. In our tests it moved some heavy elements' by next to nothing, and Bi's in Bi₂Se₃ by over half."], "caution": "Some of these results are doubtful; see the notes after them.", "structure": {"cell": {"a": 9.099, "b": 13.946, "c": 4.701}, "sites": [["Mg", "4i", 0, 0.1826, 0], ["Mg", "4i", 0, 0.376, 0], ["Mg", "8q", 0.214, 0.1497, 0.5], ["Ir", "4j", 0, 0.2856, 0.5], ["Bi", "2c", 0.5, 0, 0.5], ["Bi", "4g", 0.1775, 0, 0]], "relaxed_in": "r²SCAN", "starting_structure": "a calculated one from the Alexandria database"}, "values": {"sites": {"Mg1": {"Vzz_1e21_V_per_m2": 2.04, "asymmetry": 0.55, "isotope": "25Mg", "quadrupole_coupling_size_MHz": 9.82, "highest_NQR_line_MHz": 2.8}, "Mg2": {"Vzz_1e21_V_per_m2": 2.62, "asymmetry": 0.57, "isotope": "25Mg", "quadrupole_coupling_size_MHz": 12.6, "highest_NQR_line_MHz": 3.57}, "Mg3": {"Vzz_1e21_V_per_m2": -1.66, "asymmetry": 0.89, "isotope": "25Mg", "quadrupole_coupling_size_MHz": 8.0, "highest_NQR_line_MHz": 2.15}, "Ir": {"Vzz_1e21_V_per_m2": 8.05, "asymmetry": 0.06, "isotope": "191Ir", "quadrupole_coupling_size_MHz": 159, "highest_NQR_line_MHz": 79.5}, "Bi1": {"Vzz_1e21_V_per_m2": 48.9, "asymmetry": 0.49, "Vzz_axis": "along a", "isotope": "209Bi", "quadrupole_coupling_size_MHz": 499, "highest_NQR_line_MHz": 81.5}, "Bi2": {"Vzz_1e21_V_per_m2": 63.0, "asymmetry": 0.26, "Vzz_axis": "along a (towards a neighbouring Bi)", "isotope": "209Bi", "quadrupole_coupling_size_MHz": 642, "highest_NQR_line_MHz": 106}}}, "ground_state": {"method": "r²SCAN", "program": "dft", "energy_above_hull_meV_per_atom": 125, "magnetic_order": "none"}, "notes_on_the_results": {"notes": ["The gradients are for atoms at rest. Vzz is the tensor's principal value of largest size. A coupling is the size of eQVzz/h, for the isotope's tabulated quadrupole moment Q (Stone, IAEA, INDC(NDS)-0833, 2021, and for Bi arXiv:2503.19488). A site's number counts its element's sites in the structure's order.", "By Löwdin's projections in the DFT code, Bi1's p orbital along the axis of Vzz holds 1.22 electrons, and the two across it 1.45 each on average; Bi2's p orbital along the axis of Vzz holds 1.17 electrons, and the two across it 1.61 each on average. These counts move charge from anions to cations, so they compare only between sites with like neighbours, and to about 0.03 electron. In our tests such counts followed large changes of a gradient, but not always those of about 10%.", "The gradient at Ir is less sure than the known error says.", "At Mg1, Mg2, Mg3 and Ir, a coarser mesh of k-points may change the gradient by up to a quarter, or by 0.04 × 10²¹ V/m² where it is small.", "Where the asymmetry is near 1, Vzz's sign and axis say little.", "The remaining notes are on the crystal's structure and ground state.", "Spin–orbit coupling takes the ground state's density of states at the Fermi level from 0.34 to 0.41 per eV per atom."]}, "run_times": {"this_property": ["r²SCAN single point with electric field gradients (13 atoms, 672 k-points): 2.6 min on 4 vCPUs (Intel Xeon).", "r²SCAN single point with electric field gradients on a coarser k-mesh as a check (13 atoms, 288 k-points): 56 s on 4 vCPUs (Intel Xeon).", "r²SCAN single point (13 atoms, 288 k-points): 26 s on 16 vCPUs (Intel Xeon).", "Together these used 21 vCPU-minutes."]}}